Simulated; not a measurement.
{"formula": "C36H34O4", "space_group": "P-1", "property": "electric field gradients and quadrupole couplings", "method": {"name": "r²SCAN+rVV10", "program": "dft", "known_error": "In our tests on 74 crystals, 83 quadrupole couplings of various elements lay typically 10% from the measured ones, and within 25% four times in five, though small ones can be far off."}, "notes": ["The gradients are for atoms at rest. Vzz is the tensor's principal value of largest size. A coupling is the size of eQVzz/h, for the isotope's tabulated quadrupole moment Q (Stone, IAEA, INDC(NDS)-0833, 2021). A site's number counts its element's sites in the structure's order.", "Our tests had no ²H. Where water or a CH₃, NH₃ or NH₄ group turns, a measured coupling is an average, and can be far smaller."], "caution": "Some of these results are doubtful; see the notes after them.", "values": {"sites": {"C1": {"Vzz_1e21_V_per_m2": 2.3, "asymmetry": 0.23}, "C2": {"Vzz_1e21_V_per_m2": 1.83, "asymmetry": 0.07}, "C3": {"Vzz_1e21_V_per_m2": 3.3, "asymmetry": 0.09}, "C4": {"Vzz_1e21_V_per_m2": -0.48, "asymmetry": 0.35}, "C5": {"Vzz_1e21_V_per_m2": 3.08, "asymmetry": 0.96}, "C6": {"Vzz_1e21_V_per_m2": -0.65, "asymmetry": 0.69}, "C7": {"Vzz_1e21_V_per_m2": 0.77, "asymmetry": 0.27}, "C8": {"Vzz_1e21_V_per_m2": 0.4, "asymmetry": 0.74}, "C9": {"Vzz_1e21_V_per_m2": 3.38, "asymmetry": 0.14}, "C10": {"Vzz_1e21_V_per_m2": 4.85, "asymmetry": 0.16}, "C11": {"Vzz_1e21_V_per_m2": 2.59, "asymmetry": 0.24}, "C12": {"Vzz_1e21_V_per_m2": 1.84, "asymmetry": 0.13}, "C13": {"Vzz_1e21_V_per_m2": 2.75, "asymmetry": 0.19}, "C14": {"Vzz_1e21_V_per_m2": 2.27, "asymmetry": 0.55}, "C15": {"Vzz_1e21_V_per_m2": -3.02, "asymmetry": 0.96}, "C16": {"Vzz_1e21_V_per_m2": 2.69, "asymmetry": 0.21}, "C17": {"Vzz_1e21_V_per_m2": 2.88, "asymmetry": 0.37}, "C18": {"Vzz_1e21_V_per_m2": 2.67, "asymmetry": 0.21}, "H1": {"Vzz_1e21_V_per_m2": 2.86, "asymmetry": 0.02, "isotope": "2H", "quadrupole_coupling_size_MHz": 0.197, "highest_NQR_line_MHz": 0.149}, "H2": {"Vzz_1e21_V_per_m2": 2.88, "asymmetry": 0.03, "isotope": "2H", "quadrupole_coupling_size_MHz": 0.199, "highest_NQR_line_MHz": 0.151}, "H3": {"Vzz_1e21_V_per_m2": 2.94, "asymmetry": 0.07, "isotope": "2H", "quadrupole_coupling_size_MHz": 0.203, "highest_NQR_line_MHz": 0.156}, "H4": {"Vzz_1e21_V_per_m2": 2.84, "asymmetry": 0.06, "isotope": "2H", "quadrupole_coupling_size_MHz": 0.196, "highest_NQR_line_MHz": 0.15}, "H5": {"Vzz_1e21_V_per_m2": 2.72, "asymmetry": 0.02, "isotope": "2H", "quadrupole_coupling_size_MHz": 0.188, "highest_NQR_line_MHz": 0.142}, "H6": {"Vzz_1e21_V_per_m2": 2.7, "asymmetry": 0.02, "isotope": "2H", "quadrupole_coupling_size_MHz": 0.186, "highest_NQR_line_MHz": 0.141}, "H7": {"Vzz_1e21_V_per_m2": 2.68, "asymmetry": 0.03, "isotope": "2H", "quadrupole_coupling_size_MHz": 0.185, "highest_NQR_line_MHz": 0.141}, "H8": {"Vzz_1e21_V_per_m2": 2.72, "asymmetry": 0.03, "isotope": "2H", "quadrupole_coupling_size_MHz": 0.188, "highest_NQR_line_MHz": 0.142}, "H9": {"Vzz_1e21_V_per_m2": 2.73, "asymmetry": 0.03, "isotope": "2H", "quadrupole_coupling_size_MHz": 0.189, "highest_NQR_line_MHz": 0.143}, "H10": {"Vzz_1e21_V_per_m2": 2.67, "asymmetry": 0.02, "isotope": "2H", "quadrupole_coupling_size_MHz": 0.185, "highest_NQR_line_MHz": 0.139}, "H11": {"Vzz_1e21_V_per_m2": 2.38, "asymmetry": 0.05, "isotope": "2H", "quadrupole_coupling_size_MHz": 0.164, "highest_NQR_line_MHz": 0.125}, "H12": {"Vzz_1e21_V_per_m2": 2.74, "asymmetry": 0.03, "isotope": "2H", "quadrupole_coupling_size_MHz": 0.189, "highest_NQR_line_MHz": 0.143}, "H13": {"Vzz_1e21_V_per_m2": 2.79, "asymmetry": 0.02, "isotope": "2H", "quadrupole_coupling_size_MHz": 0.193, "highest_NQR_line_MHz": 0.146}, "H14": {"Vzz_1e21_V_per_m2": 2.88, "asymmetry": 0.06, "isotope": "2H", "quadrupole_coupling_size_MHz": 0.199, "highest_NQR_line_MHz": 0.152}, "H15": {"Vzz_1e21_V_per_m2": 2.96, "asymmetry": 0.06, "isotope": "2H", "quadrupole_coupling_size_MHz": 0.204, "highest_NQR_line_MHz": 0.157}, "H16": {"Vzz_1e21_V_per_m2": 2.9, "asymmetry": 0.07, "isotope": "2H", "quadrupole_coupling_size_MHz": 0.2, "highest_NQR_line_MHz": 0.154}, "H17": {"Vzz_1e21_V_per_m2": 2.95, "asymmetry": 0.07, "isotope": "2H", "quadrupole_coupling_size_MHz": 0.204, "highest_NQR_line_MHz": 0.156}, "O1": {"Vzz_1e21_V_per_m2": 14.0, "asymmetry": 0.16, "Vzz_axis": "at 36° to its shortest bond (to C)", "isotope": "17O", "quadrupole_coupling_size_MHz": 8.64, "highest_NQR_line_MHz": 2.58}, "O2": {"Vzz_1e21_V_per_m2": -17.4, "asymmetry": 0.3, "Vzz_axis": "at 90° to its shortest bond (to C)", "isotope": "17O", "quadrupole_coupling_size_MHz": 10.8, "highest_NQR_line_MHz": 3.18}}}, "structure": {"cell": {"a": 4.843, "b": 11.444, "c": 12.152, "alpha": 105.68, "beta": 97.46, "gamma": 91.61}, "sites": [["C", "2i", -0.0056, 0.2893, 0.4527], ["C", "2i", 0.0243, 0.8652, 0.207], ["C", "2i", 0.0421, 0.816, 0.5113], ["C", "2i", 0.0389, 0.4843, 0.8428], ["C", "2i", 0.0586, 0.0384, 0.8356], ["C", "2i", 0.1002, 0.6439, 0.1922], ["C", "2i", 0.1039, 0.2621, 0.8267], ["C", "2i", 0.1715, 0.4216, 0.1676], ["C", "2i", 0.196, 0.6917, 0.6367], ["C", "2i", 0.2275, 0.3785, 0.5067], ["C", "2i", 0.259, 0.9009, 0.565], ["C", "2i", 0.2698, 0.9095, 0.2862], ["C", "2i", 0.285, 0.912, 0.9514], ["C", "2i", 0.2825, 0.0209, 0.9187], ["C", "2i", 0.3259, 0.0284, 0.2876], ["C", "2i", 0.418, 0.7751, 0.689], ["C", "2i", 0.4511, 0.8821, 0.655], ["C", "2i", 0.4958, 0.8914, 0.0304], ["H", "2i", 0.071, 0.3302, 0.1472], ["H", "2i", 0.1037, 0.1712, 0.5594], ["H", "2i", 0.1145, 0.8439, 0.9149], ["H", "2i", 0.1695, 0.6101, 0.6645], ["H", "2i", 0.1475, 0.5057, 0.9317], ["H", "2i", 0.2004, 0.487, 0.788], ["H", "2i", 0.195, 0.6657, 0.2827], ["H", "2i", 0.2724, 0.6464, 0.1422], ["H", "2i", 0.1928, 0.2875, 0.9181], ["H", "2i", 0.279, 0.2677, 0.7788], ["H", "2i", 0.2477, 0.4534, 0.4654], ["H", "2i", 0.2852, 0.4439, 0.2553], ["H", "2i", 0.3263, 0.4198, 0.1092], ["H", "2i", 0.2837, 0.9824, 0.537], ["H", "2i", 0.3947, 0.8582, 0.3343], ["H", "2i", 0.4352, 0.2399, 0.2419], ["H", "2i", 0.4823, 0.808, 0.0554], ["O", "2i", 0.1262, 0.0599, 0.2135], ["O", "2i", 0.3921, 0.3757, 0.5909]], "relaxed_in": "r²SCAN+rVV10", "starting_structure": "a measured one from the Crystallography Open Database"}, "ground_state": {"method": "r²SCAN+rVV10", "program": "dft", "energy_above_hull_meV_per_atom": 165, "magnetic_order": "none"}, "notes_on_the_results": {"notes": ["By Löwdin's projections, O1's p orbital along the axis of Vzz holds 1.28 electrons, and the two across it 1.67 each on average; O2's p orbital along the axis of Vzz holds 1.85 electrons, and the two across it 1.44 each on average. These counts move charge from anions to cations, so they compare only between sites with like neighbours, and to about 0.03 electron. In our tests such counts followed large changes of a gradient, but not always those of about 10%.", "Where the asymmetry is near 1, Vzz's sign and axis say little.", "The remaining notes are on the crystal's structure and ground state.", "Its volume ends 6% smaller than in the measured structure from which it began. The calculation leaves out thermal and zero-point expansion.", "In our tests on crystals of molecules, so narrow a gap in r²SCAN+rVV10 was typically 25 to 40% narrower than HSE06's, which may itself be too narrow."]}, "run_times": {"this_property": ["r²SCAN+rVV10 single point with electric field gradients (74 atoms, 72 k-points): 20 s on 16 vCPUs (AMD EPYC).", "r²SCAN+rVV10 single point (74 atoms, 72 k-points): 54 s on 16 vCPUs (Intel Xeon).", "Together these used 20 vCPU-minutes."]}}